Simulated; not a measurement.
{"formula": "Ag2SiTe3", "space_group": "Cc", "property": "point defect", "of": {"defect": "Te vacancy", "site": ["Te", "4a", 0.3884, 0.4161, 0.1143]}, "method": {"name": "DD-RSH-CAM supercell at one k-point, with the atoms held where r²SCAN+rVV10 left them after a search in PBEsol, and corrected for its size", "program": "VASP 6.6.1, with our DFT code for the band gap and the permittivities, and pydefect 0.10.1 for the correction", "known_error": "Seven anion vacancies' levels were 0.2 eV from measured ones on average."}, "notes": ["Charges from +2 to −4 were calculated, in a supercell of 48 atoms whose images lie 11.4 Å apart. There, at one mean-value k-point, away from Γ, VASP relaxed 22 defect structures with PBEsol, and then, with r²SCAN+rVV10, the best at each charge that the defect held. A relaxation stops, often at its first step in the second functional, once it is predicted to gain under 4 meV more in the first or 8 meV in the second, and that gain is counted. One that runs out of steps may have up to 50 meV left. The size correction (after Kumagai and Oba) uses a static permittivity taken as 12.0 to 13.8 by axis. In our DFT code's perturbation theory with r²SCAN a polar vibration is too near zero in frequency to fix the permittivity, and that vibration is taken as real and very soft. Of three sites it is on the one that is lowest at a charge of +2, by 0.24 and 0.53 eV in PBEsol. Its other charges were started only there, and on another site its levels may differ.", "Only the nearest neighbours are listed, so longer bonds may be left out.", "The remaining notes are on the crystal's structure and ground state.", "r²SCAN+rVV10 puts Cu's and Ag's filled d levels too high, so such a compound's gap is typically 0.6 to 1.1 eV too narrow, and can close.", "With spin–orbit coupling a gap in r²SCAN+rVV10 is usually too narrow, so it needn't be nearer the real one than the gap without."], "caution": "Some of these results are doubtful; see the notes after them.", "structure": {"cell": {"a": 7.431, "b": 13.48, "c": 7.399, "beta": 105.87}, "sites": [["Ag", "4a", 0, 0.0958, 0], ["Ag", "4a", 0.0325, 0.2654, 0.5385], ["Si", "4a", 0.0421, 0.42, 0.0421], ["Te", "4a", 0.3884, 0.4161, 0.1143], ["Te", "4a", 0.3988, 0.0695, 0.1777], ["Te", "4a", 0.4135, 0.2321, 0.6507]], "relaxed_in": "r²SCAN+rVV10", "starting_structure": "a guess, made by putting other elements into another crystal's structure, and relaxing or resizing it with learned potentials"}, "values": {"host_band_gap_eV": 1.26, "stable_charges": [0, -1], "transition_levels": [{"charges": "0/-1", "above_valence_band_eV": 1.09, "below_conduction_band_eV": 0.17}]}, "ground_state": {"method": "r²SCAN+rVV10", "program": "our DFT code", "energy_above_hull_meV_per_atom": 21, "magnetic_order": "none"}, "notes_on_the_results": {"notes": ["VASP then ran DD-RSH-CAM on five of the defect's structures and on the perfect cell, with the atoms held. Those are the states that were stable in r²SCAN or might become so, and the hybrid hasn't tested any other charge. The valence-band top is the perfect cell's highest level, moved by r²SCAN's step from its k-point to the true top, and the gap of 1.3 eV is DD-RSH-CAM's by our DFT code. These values leave out spin–orbit coupling, which narrows the ground state's gap by 0.15 eV. DD-RSH-CAM's share of exact exchange falls from 100% at short range to 9% at long range, which is the inverse of the crystal's electronic permittivity, and is half way between at 0.4 Å.", "As the Fermi level rises through the gap, the defect's charge goes from 0 to −1. (0/−1) lies 1.09 eV above the valence-band top and 0.17 eV below the conduction-band bottom. No positive state was found to be stable in the gap.", "Counting from the valence-band top, the study from r²SCAN+rVV10's energies, in HSE06's gap of 1.1 eV, has (0/−1) at 0.95 eV. That puts (0/−1) 0.16 eV below HSE06's conduction-band bottom.", "At a charge of 0, one Ag atom nearby moves 1.8 Å towards the site, and then has 1 Si at 2.55 Å, 2 Ag at 2.74 to 2.92 Å and 1 Te at 2.79 Å, while one other Ag atom moves 1.3 Å towards the site. At a charge of −1, with one unpaired electron and 74% of the atoms' spin on three Te, one Si and three Ag, one Ag atom nearby moves 1.8 Å towards the site, and then has 1 Si at 2.57 Å, 2 Ag at 2.71 to 2.80 Å and 1 Te at 2.80 Å, while one other Ag atom moves 1.3 Å towards the site.", "At a charge of −4, DD-RSH-CAM leaves a force of 0.9 eV/Å, net of any in the perfect cell, on an atom of a localised state that misses being stable by 0.46 eV, so that state might gain up to some tenths of an eV by relaxing.", "At a charge of −2 and −4 at least one starting structure didn't settle, or rearranged the whole cell, and is left out.", "The remaining notes are on the crystal's structure and ground state.", "Another structure of this formula, one built by analogy with a form of Ag₂SiS₃, in space group P2_1/c, lies 6 meV per atom below the crystal."]}, "run_times": {"this_property": ["Our DFT code, r²SCAN DFPT permittivity and Born charges with their ground state (12 atoms, 5×5×5 k-mesh, further k-points of its own for the field's response): 4.7 min on 16 vCPUs (AMD EPYC).", "Our DFT code, RPA@r²SCAN dielectric matrix at one q-point with its ground state (12 atoms, 3 k-points, 1,487 empty bands, 150 eV screening cutoff): 80 s on 16 vCPUs (AMD EPYC).", "Our DFT code, DD-RSH-CAM single point (12 atoms, 45 k-points): 4.2 min on 16 vCPUs (AMD EPYC).", "Our DFT code, DD-RSH-CAM's screened stand-in single point with band energies (12 atoms, 45 k-points, bands at 4 k-points): 5.7 min on 16 vCPUs (AMD EPYC).", "Our DFT code, r²SCAN single point, 2 runs (12 atoms): 11 s (3×3×3 k-mesh) and 32 s (5×5×5 k-mesh) on 4 vCPUs (AMD EPYC).", "Our DFT code, r²SCAN single point with band energies (12 atoms, 80 k-points, bands at 104 k-points): 28 s on 16 vCPUs (AMD EPYC).", "Our DFT code, r²SCAN single point with band energies, 2 runs (12 atoms): 22 s (80 k-points, bands at 5 k-points) and 28 s (4×4×4 k-mesh, bands at 4 k-points) on 4 vCPUs (AMD EPYC).", "Our DFT code, HSE06 single point with band energies (12 atoms, 45 k-points, bands at 4 k-points): 5.4 min on 16 vCPUs (AMD EPYC).", "Our DFT code, HSE06 single point (12 atoms, 45 k-points): 2.6 min on 16 vCPUs (AMD EPYC).", "Our DFT code, r²SCAN DFPT Γ-point phonons, permittivity and Born charges with their ground state (12 atoms, 5×5×5 k-mesh, further k-points of its own for the field's response): 5.1 min on 16 vCPUs (AMD EPYC).", "pydefect, finite-size charge corrections, 27 runs: 2 to 3 s each on 4 vCPUs, summing to 56 s.", "Its runs, timed or not, include those on the perfect crystal, and the semilocal search for the defect's structures."]}}